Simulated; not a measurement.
{"formula": "YHSe", "space_group": "P-6m2", "property": "relaxed structure and formation energy", "method": {"name": "r²SCAN", "program": "our DFT code", "known_error": "On compounds other than oxides and halides in our tests, it missed measured formation enthalpies by 0.06 eV per atom and volumes by 1.6% on average. Its competing phases and elements may have used one too. Put on one zero, their energies agreed within 0.13 meV per atom in nine of ten, but about one magnetic run in fifty ended in another state."}, "notes": ["A learned potential took the relaxation's first steps, and DFT finished it. No distortion of lower symmetry was looked for, except any that an order of spins or orbitals brings, so the crystal may be unstable against one.", "The hull is built from a list of measured and predicted phases of these elements, in the same method. Most of those were relaxed by a learned potential and then loosely by DFT, which in a few left the potential's cell as it was.", "In our tests the cohesive energies of 22 transition metals missed by 0.4 eV per atom on average, and a compound carries its elements' errors in proportion.", "The formation energy leaves out zero-point energy, which matters with so much hydrogen.", "The gap in r²SCAN is typically 20 to 30% too narrow, by our tests."], "values": {"formation_energy_eV_per_atom": -1.661, "energy_above_hull_meV_per_atom": 0, "cohesive_energy_eV_per_atom": 4.66, "band_gap_eV": 2.07, "gap_is_direct": false, "least_direct_gap_eV": 2.35, "density_g_per_cm3": 5.61, "volume_Å3_per_atom": 16.67, "magnetic_order": "none", "dimensions_of_bonding": 3, "is_polar": false, "nearest_neighbours_Å": {"Y–H": 2.22, "Y–Se": 2.96}, "neighbours": {"Y": "3 H at 2.22 Å and 6 Se at 2.96 Å", "H": "3 Y at 2.22 Å", "Se": "6 Y at 2.96 Å"}, "shortest_distances_of_other_pairs_Å": {"Y–Y": 3.84}, "lowest_mixture_of_other_formulas": [{"formula": "Y2H4Se", "space_group": "R-3m", "share_of_atoms": 0.583, "formation_energy_eV_per_atom": -1.124, "structure_is_from": "Alexandria"}, {"formula": "Y2Se3", "space_group": "Fddd", "share_of_atoms": 0.417, "formation_energy_eV_per_atom": -2.198, "structure_is_from": "the Materials Project"}], "energy_above_that_mixture_meV_per_atom": -89}, "structure": {"cell": {"a": 3.839, "c": 3.919}, "sites": [["Y", "1a", 0, 0, 0], ["H", "1c", "1/3", "2/3", 0], ["Se", "1f", "2/3", "1/3", 0.5]], "relaxed_in": "r²SCAN", "before_relaxation": {"source": "a calculated one from the Materials Project", "space_group": "P-6m2", "cell": {"a": 3.841, "c": 3.916}, "sites": [["Y", "1a", 0, 0, 0], ["H", "1c", "1/3", "2/3", 0], ["Se", "1f", "2/3", "1/3", 0.5]]}}, "repeats": [{"of": "relaxation and ground state", "report": ["VASP relaxed YHSe again in r²SCAN, from our DFT code's structure but with its own starting spins, with VASP's own PAW files and energies of the elements. Our DFT code's values are in brackets.", "It has space group P-6m2, with a = 3.839 Å (3.839 Å), c = 3.919 Å (3.919 Å). The forces and stress were already within the tolerances, so nothing moved.", "Formation energy: −1.661 eV per atom (−1.661).", "Volume: 16.67 Å³ per atom (16.67).", "Gap: 2.07 eV (2.07)."], "run_times": {"this_calculation": ["The learned potential PET-OMat, finite-difference Hessian to precondition DFT's relaxation (3 atoms): 11 s on 4 vCPUs (Intel Xeon)."]}}], "notes_on_the_results": {"notes": ["The formation energy is relative to hcp Y (ferromagnetic in r²SCAN, unlike the real metal; the moments lower it by about 40 meV per atom), H₂ molecules and trigonal Se.", "An estimate puts this formula's other structure higher. It rests on a stored DFT result in our DFT code's r²SCAN+rVV10, shifted by a fit to the scale of our DFT code's r²SCAN. Only the shift depends on a structure that a learned potential relaxed. The nearest is in space group P6_3/mmc, and is estimated to lie about 30 meV per atom higher.", "The relaxed crystal is itself among the listed phases, one from the Materials Project, and the Materials Project or the COD lists a sample in its space group.", "No moments survive from a start with parallel spins.", "The band gap is indirect, from A to Γ. The least direct gap lies at A."]}, "run_times": {"relaxation_and_ground_state": ["Our DFT code, r²SCAN single point, 2 runs (3 atoms): 6 s (6×6×6 k-mesh, spin-polarised) and 6 s (10×10×10 k-mesh) on 4 vCPUs.", "Our DFT code, r²SCAN relaxation (3 atoms, 6×6×6 k-mesh, 4 steps): 6 s on 4 vCPUs (AMD EPYC).", "Our DFT code, r²SCAN single point with band energies, 2 runs (3 atoms, 6×6×6 k-mesh): 5 s (bands at 13 k-points) and 7 s (bands at 120 k-points) on 4 vCPUs (AMD EPYC).", "Together these used 2.0 vCPU-minutes."]}}